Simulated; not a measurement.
{"formula": "Ba2AgSb", "space_group": "Fm-3m", "property": "point defect", "of": {"defect": "C on Sb's site"}, "method": {"name": "r²SCAN+rVV10 supercell at one k-point, searched from several starting structures in PBEsol, corrected for its size, and set against HSE06's band edges", "program": "VASP 6.6.1, with our DFT code for the band edges and the permittivity, and pydefect 0.10.1 for the correction", "known_error": "Twenty-four acceptors' levels were 0.26 eV from measured ones on average, and mostly too deep; formation energies were 0.5 eV off for Schottky and Frenkel pairs, nearly all in halides, and a like calculation of neutral oxygen vacancies was 0.8 eV off."}, "notes": ["Charges from +1 to −1 were calculated, in a supercell of 48 atoms whose images lie 11.7 Å apart. There, at one mean-value k-point, away from Γ, VASP relaxed eleven defect structures with PBEsol, and then, with r²SCAN+rVV10, the best at each charge that the defect held. A relaxation stops, often at its first step in the second functional, once it is predicted to gain under 4 meV more in the first or 8 meV in the second, and that gain is counted. One that runs out of steps may have up to 50 meV left. The size correction (after Kumagai and Oba) uses a static permittivity of 34."], "caution": "Some of these results are doubtful; see the notes after them.", "values": {"host_band_gap_eV": 0.48, "stable_charges": [0, -1], "transition_levels": [{"charges": "0/-1", "above_valence_band_eV": 0.19, "below_conduction_band_eV": 0.28, "kind": "probably a shallow acceptor"}], "formation_energy_with_fermi_level_at_valence_band_top_eV": {"0": 4.18, "-1": 4.38}, "formation_energy_with_fermi_level_in_mid_gap_eV": 4.14, "growth_for_these_energies": {"favours_the_defect": "most", "chemical_potentials_from_elements_at_0_K_eV": {"C": -0.07, "Sb": -2.19}, "in_equilibrium_with": ["the phases into which the crystal would decompose, in its place", "solid Ba₅Sb₃ from the Materials Project", "solid BaC₆ from the Materials Project", "solid Ba₃Sb₂ from our own calculations"]}, "unpaired_electrons": {"0": 1, "-1": 0}}, "structure": {"cell": {"a": 8.259}, "sites": [["Ba", "8c", 0.25, 0.25, 0.25], ["Ag", "4a", 0, 0, 0], ["Sb", "4b", 0.5, 0.5, 0.5]], "relaxed_in": "r²SCAN+rVV10", "starting_structure": "a calculated one from the Alexandria database"}, "ground_state": {"method": "r²SCAN+rVV10", "program": "our DFT code", "energy_above_hull_meV_per_atom": 48, "magnetic_order": "none"}, "notes_on_the_results": {"notes": ["Aligned by the mean electrostatic potential, HSE06's valence-band top lies 0.02 eV below r²SCAN+rVV10's, and its conduction-band bottom 0.09 eV above r²SCAN+rVV10's, whose gap is 0.36 eV with the supercell's settings. These values leave out spin–orbit coupling, which hardly changes the ground state's gap. Unless it is said below, a deep level stays put while those edges move, so its depth changes by that edge's shift.", "At a charge of 0 the hole has a wide orbital made of the band's own states, so that hole's energy is counted from the valence-band top, and moves with it from r²SCAN to HSE06.", "At a charge of −1, it has 1 Ag at 2.14 Å, 1 Sb at 2.24 Å and 2 Ba at 2.77 Å, where Sb had 8 Ba at 3.58 Å and 6 Ag at 4.13 Å (of which 6 Ba are now 5.00 to 6.48 Å away and 5 Ag are now 4.54 to 6.18 Å away), and lies 4.5 Å off the site. At a charge of 0, with one unpaired electron, it has 1 Ag at 2.12 Å, 1 Sb at 2.22 Å and 2 Ba at 2.74 to 2.81 Å, where Sb had 8 Ba at 3.58 Å and 6 Ag at 4.13 Å (of which 6 Ba are now 5.01 to 6.46 Å away and 5 Ag are now 4.54 to 6.18 Å away), and lies 4.5 Å off the site.", "These energies put the crystal 48 meV per atom above its competing phases of other formulas, so it is taken as level with them, which narrows the chemical potentials' range or fixes them.", "The following capture's numbers are only for information, and aren't settled, since a carrier has a wide orbital, which so small a cell confines. At a charge of 0 the defect can capture an electron from the conduction-band bottom, which frees 0.28 eV. The atoms then move, by 1.6 amu^½ Å in mass-weighted distance, and give 0.06 eV to phonons, so the emission peaks at 0.22 eV. Of that relaxation, 0.03 eV is the correction for the cell's size, mostly for the ions' polarisation beyond it. The motion and its forces are only those within the cell. They relax too little within the cell for the phonons' energy to be told from noise, but by a classical estimate the band is 0.13 eV wide at half its height at 300 K. As it came, that energy is 17 meV, for a Huang–Rhys factor of 3.5, which is only for information. The two states' parabolas cross 0.21 eV up, which is the classical barrier to capture without light. Any error in HSE06's gap passes into these energies.", "These further numbers aren't settled. A state at a charge of +1 isn't counted, since a carrier is too loosely held for this method to be trusted on its energy. If it is counted, then by r²SCAN+rVV10's own states, at +1, 0 and −1, (+1/0) lies 0.05 eV above the valence-band top. A carrier in a wide orbital is counted from its band edge there, and moves with it from r²SCAN to HSE06. The energy of so spread a hole depends on the cell. At its one k-point, the perfect crystal's highest filled level lies 0.16 eV below the valence-band top.", "The level (0/−1) is probably shallow, since nearly all of its depth is the correction for the cell's size. At a charge of −1 and 0 it has moved so far that it is really an interstitial beside a vacancy. Only the nearest neighbours are listed, so longer bonds may be left out.", "The remaining notes are on the crystal's structure and ground state.", "In r²SCAN+rVV10, a gap as narrow as this crystal's is often half the real one, or less."]}, "run_times": {"this_property": ["Our DFT code, r²SCAN single point, 2 runs (4 atoms): 5 s (4×4×4 k-mesh) and 6 s (7×7×7 k-mesh) on 4 vCPUs (AMD EPYC).", "Our DFT code, r²SCAN single point with band energies, 4 runs (4 atoms, 6×6×6 k-mesh): from 5 s (bands at 7 k-points) to 8 s (bands at 49 k-points) on 4 vCPUs (AMD EPYC), summing to 26 s.", "Our DFT code, HSE06 single point with band energies (4 atoms, 5×5×5 k-mesh, bands at 5 k-points): 57 s on 16 vCPUs (AMD EPYC).", "Our DFT code, r²SCAN single point with band energies (4 atoms, 5×5×5 k-mesh, bands at 4 k-points): 5 s on 4 vCPUs (Intel Xeon).", "Our DFT code, r²SCAN DFPT Γ-point phonons, permittivity and Born charges with their ground state (4 atoms, 6×6×6 k-mesh, 9×9×9 k-mesh for the density and further k-points of its own for the field's response): 98 s on 4 vCPUs (Intel Xeon).", "pydefect, finite-size charge corrections, 13 runs: 2 to 4 s each on 4 vCPUs, summing to 28 s.", "Its runs, timed or not, include those on the perfect crystal, and any on an element, but not those behind its hull of competing phases."]}}